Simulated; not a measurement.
{"formula": "NiIrSi", "space_group": "Pnma", "property": "electric field gradients and quadrupole couplings", "method": {"name": "r²SCAN", "program": "our DFT code", "known_error": "These runs use's own PAW data, which differ from the ground state's."}, "notes": ["The gradients are for atoms at rest. Vzz is the tensor's principal value of largest size. A coupling is the size of eQVzz/h, for the isotope's tabulated quadrupole moment Q (Stone, IAEA, INDC(NDS)-0833, 2021).", "Spin–orbit coupling is left out, which can move the gradients at and beside Ir. In our tests it moved some heavy elements' by next to nothing, and Bi's in Bi₂Se₃ by over half."], "caution": "Some of these results are doubtful; see the notes after them.", "structure": {"cell": {"a": 5.099, "b": 3.858, "c": 7.426}, "sites": [["Ni", "4c", 0.0317, 0.25, 0.2094], ["Ir", "4c", 0.1814, 0.25, 0.5651], ["Si", "4c", 0.2011, 0.25, 0.8898]], "relaxed_in": "r²SCAN", "starting_structure": "a calculated one from the Alexandria database"}, "values": {"sites": {"Ni": {"Vzz_1e21_V_per_m2": 2.07, "asymmetry": 0.92, "isotope": "61Ni", "quadrupole_coupling_size_MHz": 8.1, "highest_NQR_line_MHz": 4.58}, "Ir": {"Vzz_1e21_V_per_m2": 9.82, "asymmetry": 0.15, "Vzz_axis": "along a (towards a neighbouring Si)", "isotope": "191Ir", "quadrupole_coupling_size_MHz": 194, "highest_NQR_line_MHz": 97.2}, "Si": {"Vzz_1e21_V_per_m2": 3.71, "asymmetry": 0.15}}}, "ground_state": {"method": "r²SCAN", "program": "our DFT code", "energy_above_hull_meV_per_atom": 44, "magnetic_order": "none"}, "notes_on_the_results": {"notes": ["Among the atoms of Ir, Vzz lies along 2 different directions.", "By Löwdin's projections in our DFT code, Ir's d orbitals hold 8.16 electrons, and dxy + dx²−y² − (dxz + dyz)/2 − dz² is +0.03, with z along the axis of Vzz. These counts move charge from anions to cations, so they compare only between sites with like neighbours, and to about 0.03 electron. A positive imbalance makes Vzz more positive, but uneven p orbitals, which aren't counted, often outweigh it.", "The gradient at Ir is less sure than the known error says.", "The gradient at Ni is less sure than the known error says. In our repeats of gradients over 0.3 × 10²¹ V/m² that passed our other checks, our DFT code's and VASP's sizes differed by over a quarter at 17 of 48 sites of Ni, against 4% of the sites of most other elements.", "At Ni and Si, a coarser mesh of k-points may change the gradient by up to a quarter, or by 0.04 × 10²¹ V/m² where it is small.", "Where the asymmetry is near 1, Vzz's sign and axis say little.", "The remaining notes are on the crystal's structure and ground state.", "The crystal lies 44 meV per atom above another structure of this formula, one from OQMD in space group F-43m."]}, "run_times": {"this_property": ["Our DFT code, r²SCAN single point with electric field gradients (12 atoms, 1,296 k-points): 64 s on 4 vCPUs (Intel Xeon).", "Our DFT code, r²SCAN single point with electric field gradients on a coarser k-mesh as a check (12 atoms, 600 k-points): 37 s on 4 vCPUs (Intel Xeon).", "Our DFT code, r²SCAN single point (12 atoms, 600 k-points): 38 s on 4 vCPUs (AMD EPYC).", "Together these used 9.3 vCPU-minutes."]}}